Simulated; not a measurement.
{"formula": "SrSi7P10", "space_group": "P1", "property": "dielectric response", "method": {"name": "r²SCAN perturbation theory, at 0 K", "program": "dft", "known_error": "In our tests against measurements, in r²SCAN, electronic permittivities of main-group and closed-shell compounds were typically 4% too high (65 crystals), and static ones under 20 were 4% off (85, mostly measured at room temperature)."}, "notes": ["In our tests on crystals that have gaps under 1.5 eV and no Pb or Bi, the electronic permittivity was up to 40% off.", "The indices and the reflectance, at normal incidence, hold well below the gap and above the vibrations, and the polarisability is by Clausius and Mossotti's relation. A single permittivity is a mean over directions, and the single index and the reflectance follow from the mean electronic permittivity. The principal indices are listed lowest first, and the birefringence is their spread.", "Tensors have x along a and y in the plane of a and b, and a Born tensor is that of the atom at its site's listed position, with a row for each direction of the field. An element's sites are numbered in the structure's order.", "The listed frequencies are harmonic, at Γ and transverse, with each degenerate set given once. Stability away from Γ wasn't calculated.", "The static permittivity is for a cell that keeps its shape, so it leaves out any part from a piezoelectric strain."], "caution": "Some of these results are doubtful; see the notes after them.", "values": {"static_permittivity": 16.6, "electronic_permittivity": 10.2, "ionic_permittivity": 6.47, "refractive_index": 3.19, "principal_refractive_indices": [3.151, 3.158, 3.255], "birefringence": 0.104, "reflectance_below_the_gap": 0.273, "electronic_polarisability_Å3_per_formula_unit": 65.9, "static_permittivity_tensor": [[16.6, 1.4, -0.4], [1.4, 16.9, -1.6], [-0.4, -1.6, 16.4]], "electronic_permittivity_tensor": [[9.94, 0.04, -0.02], [0.04, 10.4, -0.3], [-0.02, -0.3, 10.2]], "born_charges_e": [{"site": "Sr", "mean": 3.24, "tensor": [[3.14, 0.03, -0.03], [0.04, 3.41, -0.04], [0.03, -0.09, 3.16]]}, {"site": "Si1", "mean": 2.03, "tensor": [[2.06, -0.07, 0.02], [-0.13, 2.13, 0.12], [0.46, 0.21, 1.89]]}, {"site": "Si2", "mean": 2.23, "tensor": [[2.04, -0.23, -0.12], [0.4, 2.51, -0.05], [-0.1, 0.4, 2.12]]}, {"site": "Si3", "mean": 2.24, "tensor": [[1.99, -0.03, -0.15], [-0.18, 2.29, 0.29], [0.03, -1.02, 2.44]]}, {"site": "Si4", "mean": 1.89, "tensor": [[1.93, 0.03, -0.29], [0.03, 1.66, -0.4], [0.03, 0.08, 2.09]]}, {"site": "Si5", "mean": 2.17, "tensor": [[2.28, -0.37, 0.28], [-0.21, 2.22, -0.06], [-0.3, 0.14, 2.01]]}, {"site": "Si6", "mean": 2.16, "tensor": [[2.15, 0.42, 0.1], [-0.38, 1.95, -0.45], [0.06, 0.21, 2.38]]}, {"site": "Si7", "mean": 2.02, "tensor": [[2.26, 0.21, 0.5], [0.46, 1.63, 0.33], [0.15, -0.12, 2.17]]}, {"site": "P1", "mean": -1.61, "tensor": [[-1.31, 0.23, -0.01], [0.25, -1.4, -0.11], [0.02, 0.12, -2.11]]}, {"site": "P2", "mean": -1.65, "tensor": [[-2.16, 0.04, 0.14], [-0.06, -1.54, 0.24], [0.18, 0.29, -1.26]]}, {"site": "P3", "mean": -1.72, "tensor": [[-1.74, -0.13, 0.03], [-0.23, -1.72, -0.41], [0.11, -0.24, -1.71]]}, {"site": "P4", "mean": -1.87, "tensor": [[-1.86, 0.19, -0.14], [0.16, -1.82, 0.23], [-0.12, -0.1, -1.93]]}, {"site": "P5", "mean": -2.12, "tensor": [[-2.18, -0.22, 0.01], [-0.35, -2.37, -0.62], [0.05, -0.52, -1.82]]}, {"site": "P6", "mean": -2.16, "tensor": [[-2.16, 0.23, -0.15], [0.23, -1.42, 0.14], [-0.37, 0.18, -2.89]]}, {"site": "P7", "mean": -1.73, "tensor": [[-1.74, -0.12, -0.11], [-0.06, -2.1, 0.12], [-0.12, 0.41, -1.34]]}, {"site": "P8", "mean": -1.66, "tensor": [[-1.89, 0.12, -0.2], [0.14, -1.55, 0.52], [-0.37, 0.36, -1.55]]}, {"site": "P9", "mean": -1.75, "tensor": [[-1.26, -0.12, -0.14], [-0.05, -2.07, 0.14], [0.05, 0.07, -1.91]]}, {"site": "P10", "mean": -1.71, "tensor": [[-1.56, -0.21, 0.24], [-0.06, -1.82, 0.02], [0.2, -0.37, -1.77]]}], "infrared_active_frequencies_cm-1": [50, 58, 67, 112, 129, 138, 143, 147, 156, 159, 168, 176, 178, 188, 195, 199, 206, 208, 218, 223, 234, 245, 253, 291, 314, 320, 337, 342, 353, 358, 415, 423, 432, 436, 441, 445, 454, 457, 463, 466, 473, 474, 480, 487, 489, 495, 506, 508, 513, 517, 523], "permittivity_that_each_adds": [2.11, 1.4, 1.07, 0.01, 0.07, 0.01, 0.06, 0.11, 0.01, 0.04, 0.03, 0.02, 0.01, 0.03, 0.04, 0.02, 0.02, 0.03, 0.09, 0.02, 0.01, 0.02, 0.02, 0.0, 0.01, 0.0, 0.0, 0.0, 0.01, 0.01, 0.0, 0.01, 0.03, 0.05, 0.03, 0.04, 0.01, 0.03, 0.01, 0.02, 0.05, 0.07, 0.15, 0.06, 0.12, 0.03, 0.2, 0.05, 0.09, 0.04, 0.09], "other_optical_frequencies_cm-1": [], "highest_polar_longitudinal_frequency_cm-1": 537}, "structure": {"cell": {"a": 6.185, "b": 8.095, "c": 8.193, "alpha": 106.77, "beta": 99.14, "gamma": 105.19}, "sites": [["Sr", "1a", -0.0001, 0.0031, 0.0009], ["Si", "1a", 0.0431, 0.8233, 0.4481], ["Si", "1a", 0.2342, 0.5837, 0.0865], ["Si", "1a", 0.4197, 0.2963, 0.7406], ["Si", "1a", 0.4875, 0.6384, 0.5226], ["Si", "1a", 0.5702, 0.0096, 0.363], ["Si", "1a", 0.6662, 0.3803, 0.1713], ["Si", "1a", 0.9501, 0.4617, 0.6196], ["P", "1a", 0.1027, 0.3513, 0.8182], ["P", "1a", 0.2136, 0.7252, 0.6468], ["P", "1a", 0.28, 0.092, 0.4569], ["P", "1a", 0.3508, 0.4269, 0.2509], ["P", "1a", 0.443, 0.8462, 0.081], ["P", "1a", 0.5452, 0.1608, 0.9139], ["P", "1a", 0.6722, 0.5546, 0.7285], ["P", "1a", 0.7579, 0.9046, 0.5586], ["P", "1a", 0.8392, 0.2518, 0.3473], ["P", "1a", 0.9161, 0.6389, 0.1644]], "relaxed_in": "r²SCAN", "starting_structure": "a calculated one from the Open Quantum Materials Database"}, "ground_state": {"method": "r²SCAN", "program": "dft", "energy_above_hull_meV_per_atom": 0, "magnetic_order": "none"}, "notes_on_the_results": {"notes": ["The k-mesh may be coarse for the vibrations. It wasn't refined further, since a small error in their forces would change the static permittivity by under 4%.", "The least direct gap is only 1.12 eV in r²SCAN, whose gaps are usually too narrow, so the electronic permittivity and the figures that follow from it may be too large. In our tests r²SCAN's ε∞ was 7% above measurement in GaAs, but 29% in Cu₂O, whose band edge has d states.", "Of the 6.47 that the ions add to the mean permittivity, 2.11 comes from the vibration at 50 cm⁻¹ (kinetic energy 83% Sr), 1.40 from that at 58 cm⁻¹ (81% Sr and 11% P) and 1.07 from that at 67 cm⁻¹ (82% Sr and 10% P). The polar vibrations' mean frequency, weighted by what each adds and taken over inverse squares, is 65 cm⁻¹.", "The lowest optical vibration's kinetic energy is 83% Sr, and the highest one's 63% Si and 37% P.", "The remaining notes are on the crystal's structure and ground state.", "At its size, the gap in r²SCAN is typically 20 to 40% too narrow, by our tests, and can be under half the real one."]}, "run_times": {"this_property": ["r²SCAN DFPT Γ-point phonons, permittivity and Born charges with their ground state (18 atoms, 80 k-points, further k-points of its own for the field's response): 3.3 min on 16 vCPUs (AMD EPYC)."]}}